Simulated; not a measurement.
{"formula": "V6CuAl5", "space_group": "Immm", "property": "magnetocrystalline anisotropy and orbital moments", "method": {"name": "r²SCAN with spin–orbit coupling, in the projected form, by second variation, summed by tetrahedra, without the spins' canting", "program": "dft", "known_error": "On 20 ferromagnetic metals in our tests, given their measured structures and orders, it had the measured easy direction for 16 and the anisotropy constant within a factor of two for 10, but another order can reverse its sign. r²SCAN has no unique form for spins that can tilt. On 60 random magnets with small cells, in the DFT code but with smearing, older PAW data and coarser k-meshes, the spin–orbit part in its multicollinear form, which we trust less, differed from the projected form's by a median of 21%, and had the other sign for 6."}, "notes": ["In the calculated order, spins are opposed in all of the V2–V2 pairs at 2.65 Å and in all of the V1–V2 pairs at 2.68 Å. An element's sites are numbered as they come in the structure. The real crystal's pattern can be another.", "The anisotropy is for 0 K, and includes the dipolar energy. We haven't tested the orbital moments against measurements.", "The remaining notes are on the crystal's structure and ground state.", "r²SCAN can give a metal moments that are too large, or that the real one lacks, and can choose the wrong order.", "r²SCAN's large moments on V made several metals' volumes over 5% too large in our tests."], "structure": {"cell": {"a": 4.026, "b": 8.125, "c": 10.488}, "sites": [["V", "4g", 0, 0.2667, 0], ["V", "8l", 0, 0.2433, 0.3319], ["Cu", "2b", 0, 0.5, 0.5], ["Al", "2c", 0.5, 0.5, 0], ["Al", "4i", 0, 0, 0.1475], ["Al", "4j", 0.5, 0, 0.3238]], "relaxed_in": "r²SCAN", "starting_structure": "a calculated one from the Alexandria database"}, "values": {"anisotropy_constant_MJ_per_m3": 0.16, "anisotropy_energy_meV_per_magnetic_atom": 0.029, "easy_axis": "b", "hard_axis": "c", "direction_is_clear_of_the_k_point_error": true, "orbital_moments_μB": {"spins along b": {"V1": -0.015, "V2": -0.015}, "spins along a": {"V1": -0.012, "V2": -0.013}}}, "ground_state": {"method": "r²SCAN", "program": "dft", "energy_above_hull_meV_per_atom": 0, "magnetic_order": "antiferromagnetic"}, "notes_on_the_results": {"notes": ["Spin–orbit coupling is added to the collinear state by second variation. In r²SCAN the spin moments within atomic spheres are V1 ±1.70, V2 ±1.70 μB.", "The easiest direction is b. Spins along a cost 0.0293 meV per magnetic atom more, and along c, the hardest, 0.0421. The barrier between the first two is K = 0.164 MJ/m³, to within about 0.011 from the k-points and how they are summed.", "In meV per magnetic atom, the energy along a less that along b is made of +0.0053 from spin–orbit coupling in second variation with smearing, −0.0005 from removing the smearing and +0.0245 from the dipolar fields between the atoms (without a sample's shape). Half the change in each element's spin–orbit energy is V +0.0118, Cu −0.0063, Al −0.0002. That splits what two elements cause together equally between them, and would add up to the first part if second order were exact.", "Orbital moments are means over a site's atoms, projected on orthogonalised (Löwdin) atomic orbitals, in second variation, and positive where parallel to the atom's spin.", "The dipolar part is summed over the spin density of the run without spin–orbit coupling. It leaves out each atom's field on itself, taking an atom to be all the points that lie nearest to it. With touching spheres as the atoms, it would be +0.0270 meV per magnetic atom, in place of +0.0245.", "In its projected form, r²SCAN sees the spin density only along the direction that is being tested, so a tilt of the spins away from that direction has no exchange field. Symmetry lets the spins cant when they lie along some of these directions. The projected form leaves out the energy of that canting, which can exceed the whole anisotropy, and reverse its sign.", "The finest k-mesh has 2,592 points. The directions' energies are summed on it by tetrahedra, which have no smearing but converge more slowly with the k-mesh. The density, the spin and orbital moments and the elements' shares have a Gaussian smearing of 0.1 eV. The PAW data and the cutoff, of 495 eV, are the defaults of the DFT code."]}, "run_times": {"this_property": ["r²SCAN single point (12 atoms, 324 k-points, spin-polarised): 48 s on 4 vCPUs (Intel Xeon).", "NumPy and SciPy, dipolar sum over the spin density: 6 s on 4 vCPUs (Intel Xeon).", "r²SCAN single point with force-theorem magnetic anisotropy, continued from the converged state (12 atoms, 324 k-points, 2,592-point k-mesh for the non-self-consistent bands, spin-polarised): 6.9 min on 4 vCPUs (Intel Xeon).", "Together these used 31 vCPU-minutes."]}}